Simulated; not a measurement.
{"formula": "Cu2F5", "space_group": "C2/c", "property": "refractive index and optical absorption", "method": {"name": "r²SCAN by independent particles, moved to HSE06's gap, without excitons, local fields, phonons or spin–orbit coupling", "program": "dft", "known_error": "We have no test on magnets, and in our tests on 54 other crystals with direct gaps over 1.2 eV, it missed the refractive index measured below the gap by 3% on average."}, "notes": ["HSE06 can hold up moments and open a false gap in a compound of more than divalent copper that is really a metal.", "The onsets share the error of HSE06's gap. In our tests on 44 magnetic insulators of 3d metals, HSE06 missed the measured gap, mostly an edge of absorption, by 0.7 eV on average, and was usually too wide.", "Coordinates of k are in the reciprocal axes of the conventional cell.", "The remaining notes are on the crystal's structure and ground state.", "r²SCAN can choose the wrong magnetic order, or give one to a crystal that really has none."], "caution": "Some of these results are doubtful; see the notes after them.", "structure": {"cell": {"a": 12.919, "b": 4.704, "c": 5.239, "beta": 103.03}, "sites": [["Cu", "8f", 0.1415, 0.247, 0.2843], ["F", "4e", 0, 0.1116, 0.25], ["F", "8f", 0.1089, 0.4272, 0.9606], ["F", "8f", 0.1974, 0.0714, 0.6209]], "relaxed_in": "r²SCAN", "starting_structure": "a calculated one from the Open Quantum Materials Database"}, "values": {"refractive_index_at_long_wavelengths": 2.68, "electronic_permittivity": 7.83, "refractive_index_at_589_nm": 1.36, "refractive_index_at_589_nm_by_polarisation": {"at 5° from a": 0.05, "along b": 1.88, "nearly perpendicular to the ab plane": 2.14}, "birefringence_at_long_wavelengths": 1.729, "birefringence_at_589_nm": 2.085, "abbe_number": null, "onset_of_direct_absorption_at_1_per_μm_eV": 1.16, "onset_above_band_gap_eV": 0.0, "onset_of_direct_absorption_at_10_per_μm_eV": 1.2, "direct_absorption_at_589_nm_per_μm": null, "efficiency_of_an_ideal_solar_cell_0.5_μm_thick_by_direct_absorption_percent": 32.6}, "ground_state": {"method": "r²SCAN", "program": "dft", "energy_above_hull_meV_per_atom": 6, "magnetic_order": "antiferromagnetic"}, "notes_on_the_results": {"notes": ["Every transition is moved up by 0.76 eV, which makes the least direct gap 1.16 eV, as in HSE06. That is also its band gap.", "The transition across r²SCAN's least direct gap, at the zone-boundary point k = (0, 0, 0.5), is weak: its Kane energy 2|p|²/m is 0.28 eV, as a mean over polarisations. No transition at that point up to 3.0 eV higher has a mean Kane energy of 1 eV. But absorption is strong just above that gap, so the transition across the least direct gap doesn't describe the edge.", "Some polarisation reaches 1 per μm at 1.16 eV, and at 1.33 eV all of them do, a spread of 0.17 eV. The first polarisation lies nearly perpendicular to the bc plane and the last along b, 90° apart.", "Up to 8 eV, the mean ε₂, smoothed, has peaks of 15 at 1.4 eV, 5.9 at 2.9 eV, 3.1 at 4.1 eV and 1.3 at 6.7 eV.", "Light of 589 nm lies above the direct gap, so the index there is the real part of a complex one, which we haven't tested and which can change fast with the wavelength. The mean index rises by 0.2068 from 656 to 486 nm, for an Abbe number of 1.8, which doesn't count, since the crystal absorbs at or near those wavelengths.", "The mean indices, the absorption, its onsets and the efficiency are from n and k averaged over the three principal polarisations, whose permittivities are the eigenvalues of the complex tensor. The electronic permittivity is the mean of those eigenvalues in the static limit, and so needn't be the mean index squared. At 589 nm the three polarisations have indices of 0.05, 1.88 and 2.14, and coefficients 4πk/λ of 57, 7.5 and 2.6 per μm. The onsets that are given for single polarisations are for linear ones, which needn't be these. Where the polarisations differ much, a real film or powder can be far from their mean, depending on its grains' size and orientation. For the first polarisation, ε₁ is negative, and a flat face would reflect 97% of the light, so the coefficient says how fast light dies away inside the crystal, and not how much of a beam is absorbed. No mean absorption is given at that wavelength, since at least one polarisation both absorbs and has a negative ε₁, with a reflectance of over 90%, so its coefficient is no fair measure of its absorption. Strong transitions at lower photon energies push at least one polarisation's ε₁ near or below zero there. Local fields and those transitions' lifetimes would move and weaken that resonance, so the values at this wavelength are only rough.", "Sunlight (AM1.5G) offers 41.9 mA/cm² above the band gap of 1.16 eV, of which a film 500 nm thick on a mirror, with no reflection at its front, absorbs 40.8. With only the radiative loss of a perfect absorber with that gap, a film's efficiency would be 32.6%. That is as uncertain as the absorption near the edge.", "At photon energies where a polarisation has a negative ε₁ and an ε₂ under 0.05, it reflects light and hardly absorbs it, so its k counts as zero in the absorption, the onsets and the efficiency.", "The shift exceeds the gap that it corrects, so the strength of the absorption near the edge is uncertain. Where that absorption is strong, the index is uncertain too, even at long wavelengths. In a magnet one shift for all transitions is crude, and those within an ion's own shell, which colour many such crystals, are missing.", "The remaining notes are on the crystal's structure and ground state.", "Without a U, the gap in r²SCAN of a compound with moments on an open d shell can be several times too narrow."]}, "run_times": {"this_property": ["HSE06 single point with band energies (14 atoms, 48 k-points, bands at 4 k-points, spin-polarised): 43 s on 16 vCPUs (AMD EPYC).", "r²SCAN single point with independent-particle optics, 2 runs (14 atoms, 240 k-points, spin-polarised): 42 s (1 k-point for the optics, 17 empty bands) and 5.0 min (37 empty bands) on 16 vCPUs (AMD EPYC).", "Together these used 1.7 vCPU-hours."]}}